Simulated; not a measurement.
{"step": "Rh(Cp)* → Rh(cyclo[CCHCHCHCH])* + H*", "covered_by": "Cl*, 3 in the cell, or 3.0 a nm²", "abbreviations": {"Cp": "cyclopentadienyl, C5H5"}, "face": "RhAl(110)", "about": "Part of a network of reactions for the thermal atomic layer deposition of RhAl on itself. The slab was cut from the crystal at rev-vdW-DF2's lattice (a = 2.990 Å), and is 6.4 Å thick, with its lowest 50% of atoms held and Al and Rh outermost. In rev-vdW-DF2 it had the lowest surface energy of 8 endings of 5 low-index faces that aren't polar, each in its smallest cell, at chemical potentials midway between those of the film's equilibria with its two neighbouring solids. In rev-vdW-DF2's tests of this slab with Cl, CO and an adatom, a finer k-mesh than the energies' moved an energy of adsorption by up to 0.04 eV (2.3%), a wider cell (where the site was the same) by 0.009 eV (0.5%), and more held layers by 0.06 eV (3.7%), where the percentages are of those energies' mean size.", "method": "Plane-wave PAW DFT in our DFT code. rev-vdW-DF2 made the structures and vibrations, from starts that learned potentials proposed, and r²SCAN+rVV10, optB88-vdW and RPBE are single points on those structures. optB88-vdW is close kin to rev-vdW-DF2, so their agreement shows little. RPBE has no dispersion, so it binds large fragments too weakly, to the slab and to each other. A star marks what is adsorbed. Energies are electronic, with no zero-point energy unless they say so. PET-MAD ran with D3 dispersion. The slab is Al32Rh32, with its lowest 32 atoms held, in a cell of 1.01 nm² by 25 Å, with a dipole correction. Its k-mesh is 2×2 shifted for structures and 3×3 for energies, which are extrapolated from a Gaussian smearing of 0.2 eV. Each energy had a search for lower electronic states. rev-vdW-DF2's also tested for a magnet, and the other methods have spin only where it found one. In a bond or a structure the slab's atoms are marked (s) and the layer's (l), and z is from the slab's highest atom under the layer alone. Atoms count as bonded within 1.22 times the sum of their covalent radii plus 0.1 Å, and hollows of different stacking aren't told apart. Wavenumbers are with the slab held still, so by the reduced mass the stretch of a bond to one of its atoms is too low, by up to about half where that atom is much the lighter. The layer is held still too, so the stretch of a heavy atom's bond to one of its light atoms can be several times too low. The layer's copies are spectators, and whatever the equation names is added to them. Every structure has that same count, which stay whole on the slab but are arranged anew, and its energy is taken against the layer alone, as its own search arranged it, which needn't be the lowest way. What is added can squeeze the spectators into the rest of a small cell, which can cost more than on a wide face at this coverage. Only a metal atom that is added, bare or in a complex, may bond to spectators, and not if one of its ligands is their like. Any other bond to one counts as another species, and so as another step. Whether such a layer would form, or last at a process's temperature, isn't tested here. Each reactant and product is at its lowest found, in a cell of its own with the whole layer.", "the_layer_alone_in_rev-vdW-DF2": {"copies_by_their_bonds": {"Cl to 1 Al and 2 Rh": 3}}, "search": "The learned potential PET-MAD began 18 scans and 40 guesses with the bonds half made, tried tops in 112 further arrangements of the spectators, and refined the lowest. DFT tried 3 of its lowest paths, and a lower one may exist. Moves between sites, of the spectators too, are taken to be faster than the step.", "known_errors": ["Against 15 barriers of small molecules on Ru, Rh, Ir and NiAl, derived from measurements (three are those of functionals that match molecular beams, one of them RPBE), the mean absolute error was 0.41 eV (46% of the mean size) in rev-vdW-DF2, 0.50 (55%) in r²SCAN+rVV10, 0.35 (39%) in optB88-vdW and 0.16 (18%) in RPBE. On average rev-vdW-DF2 put the 7 from the gas 0.56 eV (77%) too low, the 5 splittings on the surface 0.29 eV (31%) too low and the 3 recombinations 0.28 eV (22%) too high. In rev-vdW-DF2, 29 differences between them of over 0.2 eV (0.87 on average) were 58% off, and 86% had the right sign. So rev-vdW-DF2 missed our pass mark (0.2 eV and 25%, with differences under 50% off and 85% right in sign). RPBE met it. Trends between faces are barely tested. No measured case had a halogen, a precursor or a large ligand, or was on Mo or a silicide.", "In all 26 whole reactions that were checked against tabulated enthalpies (of metal halides, carbonyls and RuO₄), all four methods put the way from the gaseous precursor to the film too far uphill, by a mean 1.6 to 1.9 eV a molecule (47% to 57% of the mean size). Their spread doesn't show this error, and how it's shared among the steps is unknown.", "That check is of clean faces. Among spectators only two values were checked, water's binding among O on Ru and CO's barrier to burning among O on Rh (with 0.44 of a layer, against the measured 0.5), and the mean absolute error was 0.18 eV (20% of the mean size) in rev-vdW-DF2, 0.33 (37%) in r²SCAN+rVV10, 0.18 (21%) in optB88-vdW and 0.27 (30%) in RPBE. These are too few for a pass.", "A lower arrangement may exist. A fragment that is no step's reactant has seldom had such a start.", "Of 161 random states and tops on covered faces, a search twice as long from another seed found one lower by over 0.1 eV for 29 (18%), by 1.12 eV at most, and only a higher one for 25. It found one for 1 of the 2 that had none.", "In 14 random cases with no spin in the narrower cells, VASP's r²SCAN+rVV10 gave the saddles' heights over their two ends within 0.008 eV of this program's on average (1.0% of their mean size), and 0.04 eV at worst."], "outcome": "The top is a saddle that was converged on DFT's forces, with a negative curvature along its mode. DFT relaxations from its two sides gave the structures before and after it. Those could stop at 0.05 eV/Å, so either may be a shelf and no true minimum.", "top_above_the_reactants_eV": {"covered": {"rev-vdW-DF2": 1.37, "r²SCAN+rVV10": 1.33, "optB88-vdW": 1.53, "RPBE": 1.61, "range": "0.28 eV, 19% of their mean size (0.20 eV without RPBE)"}, "clean": {"rev-vdW-DF2": 1.34, "r²SCAN+rVV10": 1.36, "optB88-vdW": 1.47, "RPBE": 1.65}}, "top_above_the_products_eV": {"covered": {"rev-vdW-DF2": 1.02, "r²SCAN+rVV10": 1.12, "optB88-vdW": 1.03, "RPBE": 0.74, "range": "0.38 eV, 39% of their mean size (0.10 eV without RPBE)"}, "clean": {"rev-vdW-DF2": 0.63, "r²SCAN+rVV10": 0.69, "optB88-vdW": 0.63, "RPBE": 0.63}}, "reaction_energy_eV": {"covered": {"rev-vdW-DF2": 0.35, "r²SCAN+rVV10": 0.22, "optB88-vdW": 0.49, "RPBE": 0.86, "range": "0.64 eV, 133% of their mean size (0.27 eV without RPBE)", "signs": "agree"}, "clean": {"rev-vdW-DF2": 0.7, "r²SCAN+rVV10": 0.66, "optB88-vdW": 0.84, "RPBE": 1.01}}, "rise_of_the_top_from_the_clean_face_eV": {"rev-vdW-DF2": 0.1, "r²SCAN+rVV10": 0.11, "optB88-vdW": 0.07, "RPBE": 0.12, "range": "0.05 eV, of values near zero (0.04 eV without RPBE)", "signs": "agree"}, "rates": {"about": "By transition-state theory, at kT/h over the highest in free energy of the top and the two sides, with no tunnelling, diffusion or count of equivalent paths. Where two fragments meet, a constant is per site, and is to be multiplied by both coverages. The adsorbate's atoms vibrate harmonically on a rigid slab, with imaginary modes and those under 50 cm⁻¹ raised to that, which understates the entropy of what is loosely bound. They leave out the layer's own vibrations and the entropy of its arrangements.", "°C": [200, 300, 400], "forward": {"rev-vdW-DF2_zero_point_change_to_the_top_eV": -0.18, "rev-vdW-DF2_prefactor_over_the_top_at_300_°C_per_s": "1.6e+12", "log10_rate_constant_per_s": {"rev-vdW-DF2": [-0.5, 1.8, 3.4], "r²SCAN+rVV10": [-0.1, 2.1, 3.7], "optB88-vdW": [-2.2, 0.4, 2.2], "RPBE": [-3.0, -0.3, 1.6], "range": [2.9, 2.4, 2.1], "range_without_RPBE": [2.1, 1.7, 1.5]}}, "backward": {"rev-vdW-DF2_zero_point_change_to_the_top_eV": 0.02, "rev-vdW-DF2_prefactor_over_the_top_at_300_°C_per_s": "3.1e+13", "log10_rate_constant_per_s": {"rev-vdW-DF2": [2.4, 4.4, 5.8], "r²SCAN+rVV10": [1.3, 3.5, 5.0], "optB88-vdW": [2.2, 4.2, 5.7], "RPBE": [5.3, 6.8, 7.8], "range": [4.0, 3.3, 2.8], "range_without_RPBE": [1.1, 0.9, 0.8]}}}, "in_rev-vdW-DF2": {"apart": {"Rh(Cp)*": "Rh to 2 Al and 2 Rh", "Rh(cyclo[CCHCHCHCH])*": "Rh to 2 Al and 2 Rh; C to 1 Al and 1 Rh; C to 1 Rh (×2); Rh to a spectator's Cl", "H*": "H to 1 Al and 2 Rh"}, "along_the_path": {"before": {"eV_against_the_top_on_the_structures_mesh": -1.49, "parting_C8–H9_Å": 1.09, "bonded": "Rh to 2 Al and 2 Rh"}, "top": {"eV_against_the_top_on_the_structures_mesh": 0.0, "parting_C8–H9_Å": 1.65, "bonded": "Rh to 2 Al and 2 Rh; C to 1 Rh; H to 1 Rh"}, "after": {"eV_against_the_top_on_the_structures_mesh": -0.38, "parting_C8–H9_Å": 2.83, "bonded": "Rh to 2 Al and 2 Rh; C to 1 Al and 1 Rh; H to 1 Al and 2 Rh"}}, "at_the_top": {"bonds_to_the_slab_Å": {"Rh1–Al(s)": [2.36, 2.47], "Rh1–Rh(s)": [2.75, 2.94], "C8–Rh(s)": [2.14], "H9–Rh(s)": [1.62]}, "own_bonds_Å": {"Rh1–C2": 2.33, "Rh1–C4": 2.26, "C2–C4": 1.43, "Rh1–C6": 2.22, "C4–C6": 1.43, "Rh1–C8": 2.25, "C6–C8": 1.46, "Rh1–C10": 2.32, "C2–C10": 1.42, "C8–C10": 1.46}, "bader_charge_e": -0.84, "bader_charges_e": {"Rh1": -0.58, "C2": -0.08, "C4": -0.09, "C6": -0.08, "C8": -0.22, "C10": -0.08}, "work_function_eV": {"the_layer_alone": 5.12, "with_it": 4.45}, "wavenumbers_cm-1": "756i 73 87 114 153 189 203 254 284 331 401 510 548 742 769 779 794 833 858 981 1024 1033 1086 1138 1253 1292 1373 1379 1856 3112 3132 3141 3152", "to_the_nearest_spectators_Å": ["H11–Cl(l) 2.90", "Rh1–Cl(l) 3.65", "Rh1–Cl(l) 4.83"], "structure_Å": "Rh1 0.00 0.00 1.70; C2 0.84 0.86 3.70; H3 1.48 0.32 4.38; C4 -0.60 0.86 3.70; H5 -1.24 0.33 4.40; C6 -1.05 1.71 2.65; H7 -2.09 1.99 2.48; C8 0.11 2.24 1.93; H9 -0.10 3.84 1.60; C10 1.27 1.71 2.64; H11 2.31 1.92 2.40; Al(s) -0.90 -1.52 -0.03; Al(s) 1.05 0.93 -0.19; Rh(s) -1.71 0.95 -0.23; Rh(s) 1.73 -1.52 -0.12; Rh(s) 0.03 3.32 0.08; Cl(l) 5.16 1.78 1.92; Cl(l) 1.70 -3.23 1.90; Cl(l) -3.58 -3.24 1.89"}}, "notes": ["Rh(cyclo[CCHCHCHCH])* is bound differently on the clean face (Rh to 2 Al and 2 Rh; C to 1 Rh), so the two faces' values are of unlike states."], "run_times": ["a search for a fragment's layers with the learned potential PET-MAD (80 atoms): 2,173 s on 16 vCPUs (AMD EPYC).", "anneals by molecular dynamics, and relaxations with a learned potential, and not DFT (67 atoms): 84 s on one shared H100.", "relaxations with a learned potential, and not DFT (67 atoms): 3 s on one shared H100.", "rev-vdW-DF2 relaxation of a slab in our DFT code, 5 runs (67 atoms): 34 to 45 s each on 16 vCPUs (AMD EPYC, Intel Xeon).", "rev-vdW-DF2 single point on a slab in our DFT code, with a search for lower electronic states, 4 runs (67 to 78 atoms): 22 to 403 s each on 16 vCPUs (AMD EPYC, Intel Xeon).", "a search for a fragment's poses with the learned potential PET-MAD (75 atoms): 261 s on 16 vCPUs (AMD EPYC).", "a search for a step's saddles with the learned potential PET-MAD, 2 runs (75 to 78 atoms): 672 to 835 s each on 16 vCPUs (AMD EPYC, Intel Xeon).", "a search for a fragment's poses among spectators with the learned potential PET-MAD (78 atoms): 268 s on 16 vCPUs (AMD EPYC).", "rev-vdW-DF2 search for a saddle and its ends in our DFT code, with the learned potential PET-MAD choosing the steps (78 atoms): 1,893 s on 16 vCPUs (Intel Xeon).", "r²SCAN+rVV10 single point on a slab in our DFT code, with a search for lower electronic states, 2 runs (67 to 78 atoms): 91 to 184 s each on 16 vCPUs (AMD EPYC).", "optB88-vdW single point on a slab in our DFT code, with a search for lower electronic states, 2 runs (67 to 78 atoms): 54 to 63 s each on 16 vCPUs (Intel Xeon).", "RPBE single point on a slab in our DFT code, with a search for lower electronic states, 2 runs (67 to 78 atoms): 32 to 54 s each on 16 vCPUs (AMD EPYC, Intel Xeon).", "rev-vdW-DF2 force constants of an adsorbate by finite differences in our DFT code, 2 runs (78 atoms): 402 to 473 s each on 16 vCPUs (AMD EPYC)."]}